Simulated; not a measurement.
{"formula": "Zr2In", "space_group": "C2/m", "property": "optical response and colour of a metal", "method": {"name": "r²SCAN", "program": "dft", "known_error": "In our tests on 21 metals, its reflectance near 633 nm missed the measured one by 4 percentage points in the median, but by 19 to 28 in copper, TiN and AuAl₂, and in an earlier test by 38 in VN."}, "notes": ["The spectrum is that of independent particles, without local fields or spin–orbit coupling. The free electrons' damping isn't calculated, but taken as 0.1 eV. The transitions between bands are smeared by 0.1 eV, and their lifetimes, which would smooth peaks and dips, are left out.", "A reflectance is a flat surface's at normal incidence, and the colour is that of its mirror reflection in daylight. They and ε are means over polarisations. The film is free-standing and has that mean ε, and the sunlight is AM1.5G. The sphere is far smaller than the wavelength, and a value for a range is a mean over photon energy.", "The lowest plasmon is taken as the first energy at which ε₁ rises through zero with an ε₂ under 2, or under 5 if that zero is sharp. The strongest peak of energy loss can lie far higher. Over 8 eV ε₁ often grazes zero, so the plasmon can be many eV wide, and another zero could have counted. Its energy hasn't been tested against measurement."], "caution": "The crystal's structure or ground state is in some doubt; see the notes after the results.", "values": {"unscreened_plasma_energy_of_free_electrons_eV": 3.1, "least_unscreened_plasma_energy_over_polarisations_eV": 2.08, "polarisation_of_plasmon_and_onset": "in the direction in which the crystal conducts best", "lowest_plasmon_eV": 14.54, "interband_onset_eV": null, "reflectance_percent": {"450 nm": 56, "550 nm": 54, "633 nm": 53, "650 nm": 53}, "permittivity_at_633_nm": {"ε1": 5.7, "ε2": 24}, "interband_ε2": {"0.5 eV": 51, "0.75 eV": 43, "1 eV": 34, "1.25 eV": 28, "1.5 eV": 27, "2 eV": 24, "3 eV": 17, "5 eV": 8.7}, "colour_CIELAB": {"L*": 79, "a*": 0, "b*": -1, "C*": 2}, "sunlight_absorbed_by_an_opaque_piece_percent": 43, "daylight_through_a_10_nm_film_percent": 19, "width_of_hyperbolic_range_eV": 0.0, "absorption_of_a_small_sphere_in_water_um2_per_um3": {"400 to 700 nm": 12, "700 to 1350 nm": 4.5}, "mean_interband_ε2_from_800_to_2500_nm": 35}, "structure": {"cell": {"a": 11.973, "b": 3.283, "c": 7.172, "beta": 104.76}, "sites": [["Zr", "4i", 0.1432, 0, 0.0332], ["Zr", "4i", 0.1892, 0, 0.627], ["In", "4i", 0.4706, 0, 0.6993]], "relaxed_in": "r²SCAN", "starting_structure": "a calculated one from the Alexandria database"}, "ground_state": {"method": "r²SCAN", "program": "dft", "energy_above_hull_meV_per_atom": 49, "magnetic_order": "none"}, "notes_on_the_results": {"notes": ["The free electrons' plasma energy is 3.10 eV (3.8 along b, 3.2 along c and 2.1 perpendicular to the bc plane). The plasmon is given for light polarised in the direction in which the crystal conducts best. That polarisation's ε₁ first rises through zero at 0.84 eV, but with an ε₂ of 35 that is too damped to count as a plasmon. The lowest zero that is sharp, or has little loss, is the plasmon at 14.54 eV.", "For light polarised in the direction in which the crystal conducts best, the ε₂ of the transitions between bands is already over 1 at 0.3 eV, the lowest energy that is looked at, so no onset is given. A clear window, in which it stays under 1 just above the plasmon, is looked for only where the plasmon lies under 5 eV.", "At 633 nm, depending on the polarisation, the reflectance runs from 52 to 56%, a contrast of 4 points.", "The absorption of a small sphere of it in water has no strong, clear peak between 0.5 and 5 eV, but rises to 61 μm² per μm³ by 5 eV. The sphere's plasmon needs ε₁ near −3.5 and a small ε₂.", "From 0.3 eV, the lowest energy that is looked at, to 0.83 eV, ε₁ is negative for one polarisation and positive for another, and that is the widest of several such stretches. But to count as hyperbolic it has to be larger in size than ε₂ in both, and no such range is 0.05 eV wide. Within that stretch it comes nearest at 0.44 eV, where ε is −19 + 49i along b and 20 + 54i along a.", "The remaining notes are on the crystal's structure and ground state.", "Another structure of this formula, one built by analogy in space group P6_3/mmc, lies 40 meV per atom below the crystal."]}, "run_times": {"this_property": ["r²SCAN single point with independent-particle optics (6 atoms, 480 k-points, 240-point k-mesh for the optics, 98 bands, k·p interpolation between the k-points): 1.8 min on 4 vCPUs (Intel Xeon)."]}}